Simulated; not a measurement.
{"formula": "MoO2", "space_group": "P2_1/c", "property": "relaxed structure and ground state", "method": {"name": "vdW-DF2", "program": "VASP 6.6.1", "in_general": "The crystal is relaxed with density functional theory in VASP, a plane-wave PAW code, using vdW-DF2, a nonlocal van der Waals functional, with spin. DFT starts from a learned potential's guess (PET-MAD or PET-OMat) where that lies near the starting structure, and from the starting structure too where the guess goes far. A few collinear magnetic orders are tried wherever a moment survives, and the relaxation keeps the starting symmetry unless such an order lowers it. All this is at 0 K, for perfectly ordered crystals, without zero-point energy, spin–orbit coupling or a Hubbard U. VASP gives the energies, forces and stresses, and our own optimiser moves the atoms and the cell, with the stress corrected for the finite cutoff."}, "values": {"volume_Å3_per_atom": 11.77, "density_g_per_cm3": 6.02, "formation_energy_eV_per_atom": -2.252, "band_gap_eV": 0.0, "magnetic_order": "none"}, "structure": {"cell": {"a": 5.675, "b": 4.964, "c": 5.766, "beta": 119.58}, "sites": [["Mo", "4e", 0.231, 0.0073, 0.2147], ["O", "4e", 0.1107, 0.7185, 0.3785], ["O", "4e", 0.3922, 0.1977, 0.5916]], "relaxed_in": "vdW-DF2", "starting_structure": "a calculated one from the Materials Project", "before_relaxation": {"space_group": "P2_1/c", "cell": {"a": 5.541, "b": 4.869, "c": 5.641, "beta": 120.18}, "sites": [["Mo", "4e", 0.2299, 0.0078, 0.2132], ["O", "4e", 0.1118, 0.719, 0.3777], ["O", "4e", 0.3906, 0.1979, 0.5917]]}}, "notes_on_the_results": {"notes": ["Relaxed MoO₂: space group P2_1/c, 12 atoms in the primitive cell, 11.77 Å³ per atom, 6.02 g/cm³", "Neighbours: Mo has 6 O at 2.01 to 2.12 Å and 1 Mo at 2.57 Å [MoO₆ octahedron, angles 82 to 102°]. O1 has 3 Mo (1 at 2.01, 1 at 2.03 and 1 at 2.04 Å). O2 has 3 Mo (1 at 2.03 and 2 at 2.12 Å).", "Formation energy: −2.252 eV per atom, from bcc Mo (space group Im-3m) and O₂ molecules.", "Magnetism: no moments. No lower state came from starting with parallel or opposed spins.", "Band gap (vdW-DF2): none, so it is a metal. Its electrons could fill whole bands, but these overlap the next by at least 0.92 eV. The density of states at the Fermi level, averaged over about 0.1 eV, is 0.22 per eV per atom."]}, "run_times": {"this_calculation": ["VASP, vdW-DF2 single point, 9 runs (12 atoms): from 41 s (90 k-points, light settings) to 3.8 min (320 k-points) on 16 vCPUs, summing to 19 min.", "VASP, vdW-DF2 single point, 2 runs (24 atoms, 48 k-points, spin-polarised, light settings): 2.8 to 4.1 min each on 32 vCPUs (AMD EPYC).", "The learned potential PET-OMat, finite-difference Hessian to precondition DFT's relaxation (12 atoms): 8 s on 4 vCPUs (AMD EPYC).", "VASP, vdW-DF2 relaxation (12 atoms, 126 k-points, 6 steps): 4.9 min on 16 vCPUs (AMD EPYC).", "VASP, vdW-DF2 single point with band energies (12 atoms, 300 k-points, bands at 266 k-points): 5.9 min on 16 vCPUs (AMD EPYC).", "Together these used 12 vCPU-hours."]}}